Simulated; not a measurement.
{"material": "amorphous As₁₀Se₆₀Te₃₀", "nominal_atomic_percent": {"As": 10.0, "Se": 60.0, "Te": 30.0}, "how_its_cells_were_made": "A learned potential (a NEP) cooled 6 melts of about 100 atoms (starting temperature 1200 K) at 0.7 K/ps, under 0.3 GPa, and another, PET-MAD, annealed them. VASP, in r²SCAN+rVV10 without spin, then relaxed each glass's atoms and volume at 0 K. The melts were cooled under a load, which was chosen to bring six trial glasses near their measured densities. So fast a quench leaves more disorder than a real glass has, and the composition may really crystallise or unmix.", "cell": "Number 3 of 6. One cell's values scatter about the glass's.", "atoms_in_the_cell": {"As": 10, "Se": 60, "Te": 30}, "structure": {"method": "A learned potential's quench, last relaxed in r²SCAN+rVV10 by our DFT code.", "cubic_cell_side_angstrom": 14.612, "positions_angstrom": {"As": [[6.69, 8.11, 4.78], [4.99, 13.43, 10.79], [7.63, 4.64, 0.13], [4.92, 3.9, 1.93], [5.6, 11.32, 5.83], [14.21, 11.97, 8.94], [2.91, 12.12, 3.22], [2.93, 11.61, 7.77], [11.73, 1.25, 4.27], [12.18, 0.17, 7.43]], "Se": [[11.98, 11.51, 8.09], [10.08, 4.4, 11.83], [4.94, 9.69, 4.22], [2.11, 2.59, 3.89], [5.93, 7.15, 8.18], [11.78, 13.69, 5.32], [12.58, 7.92, 7.32], [0.78, 8.91, 1.65], [1.48, 8.41, 4.47], [2.89, 13.93, 1.55], [12.07, 10.35, 4.81], [8.41, 9.49, 3.76], [6.1, 3.68, 9.11], [5.5, 8.14, 11.57], [5.04, 0.2, 1.63], [4.3, 6.17, 2.49], [1.24, 5.0, 14.55], [0.57, 9.0, 10.88], [0.02, 7.01, 9.81], [13.87, 1.19, 2.99], [7.2, 8.88, 7.01], [11.7, 10.25, 2.5], [8.66, 2.41, 6.29], [3.1, 9.36, 13.23], [6.28, 10.19, 12.53], [10.98, 8.39, 5.64], [10.12, 14.4, 1.76], [0.71, 12.56, 4.24], [8.94, 13.44, 8.98], [7.71, 4.56, 12.33], [3.94, 9.79, 8.98], [10.01, 10.36, 11.64], [4.46, 3.08, 4.12], [4.56, 4.92, 12.54], [9.97, 14.59, 12.77], [4.46, 13.19, 4.73], [8.11, 2.31, 0.37], [4.1, 9.55, 0.75], [14.5, 5.17, 5.75], [6.8, 11.76, 10.9], [6.48, 13.39, 0.33], [11.69, 9.36, 8.99], [1.77, 1.36, 5.93], [0.76, 10.74, 7.19], [0.45, 12.22, 13.31], [11.83, 4.62, 3.79], [14.13, 13.53, 2.48], [13.04, 11.82, 12.24], [6.65, 0.82, 11.48], [9.78, 5.82, 0.46], [12.48, 2.29, 6.36], [13.26, 5.82, 11.42], [2.39, 8.06, 6.68], [14.46, 14.26, 8.18], [3.87, 6.3, 6.14], [12.35, 7.41, 12.85], [7.23, 7.29, 10.21], [7.16, 4.43, 3.32], [4.07, 13.45, 12.99], [13.46, 1.2, 14.3]], "Te": [[10.83, 14.5, 10.4], [13.6, 1.14, 11.73], [1.26, 5.93, 3.84], [7.27, 0.73, 5.01], [3.51, 2.37, 7.46], [13.77, 4.72, 1.68], [10.24, 6.37, 2.94], [4.28, 2.47, 13.08], [5.74, 7.62, 0.96], [9.44, 10.98, 14.11], [8.72, 2.45, 2.87], [0.67, 8.49, 13.59], [1.19, 3.25, 11.28], [7.11, 4.55, 7.01], [5.63, 14.43, 7.44], [11.94, 3.25, 0.11], [10.05, 7.82, 11.7], [11.49, 12.95, 14.18], [9.6, 5.7, 7.84], [1.98, 4.9, 7.64], [14.32, 3.56, 9.0], [2.41, 2.85, 0.62], [12.96, 8.11, 1.87], [1.61, 14.35, 12.17], [8.34, 11.42, 5.42], [2.83, 5.55, 10.63], [2.83, 11.61, 10.42], [10.23, 3.54, 9.45], [8.18, 12.85, 2.18], [7.52, 1.09, 9.14]]}}, "density": {"method": "The volume that VASP's r²SCAN+rVV10 gave after the learned potential's quench.", "known_error": "It was about 4% under the measured density in 32 chalcogenide glasses and films.", "g_per_cm3": 4.96}, "thermal_conductivity": {"method": "Calculated by the harmonic theory of Allen and Feldman, in r²SCAN+rVV10 without spin, by our plane-wave PAW DFT code. That relaxed the cell's atoms again at its volume, to 0.003 eV/Å, and found its force constants by perturbation theory, at 300 eV and Γ. They were interpolated to 4×4×4 wavevectors. The long-ranged forces of the Born charges are left out in this cell, where the filled and empty levels at that k-point, which may be a defect's, lie within 0.5 eV, and the levels there are smeared by 0.05 eV. A mode's diffusivity sums its couplings to the others by the heat flux, and we gave that sum's delta function a Gaussian's standard deviation of 0.31 meV, which is four spacings of the lower half of the modes. The modes have Bose–Einstein statistics, and the structure is frozen at every temperature. Anharmonicity, the long free paths of sound waves, any electrons' heat and a film's interfaces are left out.", "known_error": "It usually reads low, and it failed its check on changes. For about 35 chalcogenide glasses and films at room temperature, it gave a median of about 0.75 of the measured value, and 0.6 to 1.15 for eight in ten. Most bulk selenides read about 0.7, as did Ge₂Sb₂Te₅, the best-measured film, while one laboratory's films and two Te-rich glasses mostly read high. It followed the changes among bulk Ge–Ga–Se glasses, but among like tellurides it did worse than assuming none. Other temperatures are unchecked, and many such glasses soften or crystallise below 600 K.", "cautions": ["Some of these results are doubtful; see the notes after them."], "at_300_k_w_per_m_k": 0.138, "along_x_y_and_z_at_300_k_w_per_m_k": [0.142, 0.122, 0.15], "by_temperature_w_per_m_k": {"100 K": 0.13, "150 K": 0.135, "200 K": 0.137, "250 K": 0.138, "300 K": 0.138, "400 K": 0.139, "500 K": 0.139, "600 K": 0.139}, "notes_on_the_results": {"cautions": ["In this cell, some interpolated modes away from Γ are imaginary, and are left out."]}}, "run_times": ["r²SCAN+rVV10 relaxation, perturbation theory and Allen–Feldman sums in our DFT code (100 atoms): 1,077 s on 16 vCPUs (AMD EPYC)."]}